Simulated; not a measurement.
{"formula": "IrSnAs", "space_group": "P2_1/c", "property": "plasma frequency and Fermi velocity", "method": {"name": "r²SCAN", "program": "The DFT code and BoltzTraP2 26.3.1", "known_error": "In our tests on 28 metals, its plasma frequencies missed the measured ones by 13% in the median and were mostly too high, most of all in the magnets Fe and FeSn, at 1.7 and 2.6 times the measured."}, "notes": ["BoltzTraP2 interpolated the bands from 4774 irreducible k-points. The sums over the Fermi surface are at 300 K, without spin–orbit coupling. The plasma frequency is Drude's, unscreened. All electrons are taken to have one mean free path λ, which isn't calculated. Correlations that make electrons heavier are left out."], "values": {"plasma_frequency_eV": 3.28, "rms_fermi_velocity_1e5_m_per_s": 4.72, "resistivity_times_mean_free_path_1e-16_ohm_m2": 23.6, "lowest_plasma_frequency_eV": 2.51, "highest_plasma_frequency_eV": 3.96, "resistivity_times_mean_free_path_along_best_axis_1e-16_ohm_m2": 16.7, "resistivity_times_mean_free_path_along_worst_axis_1e-16_ohm_m2": 36.8}, "structure": {"cell": {"a": 6.424, "b": 6.31, "c": 6.497, "beta": 112.39}, "sites": [["Ir", "4e", 0.2057, 0.0165, 0.1958], ["Sn", "4e", 0.3577, 0.6334, 0.1212], ["As", "4e", 0.1514, 0.1329, 0.8251]], "relaxed_in": "r²SCAN", "starting_structure": "a calculated one from the Alexandria database"}, "ground_state": {"method": "r²SCAN", "program": "dft", "energy_above_hull_meV_per_atom": 81, "magnetic_order": "none"}, "notes_on_the_results": {"notes": ["The plasma frequency is 3.96 eV along b, 3.22 at 8° from [10−1] and 2.51 at 7° from [101], with a root mean square of 3.28. On their own k-mesh, these sums have 0.37 states per eV and atom at the Fermi level.", "The resistivity times λ is 16.7 × 10⁻¹⁶ Ω m² along b, 24.8 at 19° from a and 36.8 at 19° from the normal to the ab plane, with a harmonic mean of 23.6."]}, "run_times": {"this_property": ["r²SCAN single point with band energies, 13 runs (12 atoms, 180 k-points): from 14 s (bands at 245 k-points) to 52 s (bands at 1,194 k-points) on 16 vCPUs (AMD EPYC), summing to 6.3 min.", "BoltzTraP2, band interpolation and Boltzmann transport, 4 runs (12 atoms, 6 bands): from 3 s (245 irreducible k-points) to 15 s (1,736 irreducible k-points) on 4 vCPUs (AMD EPYC), summing to 26 s.", "BoltzTraP2, band interpolation and Boltzmann transport (12 atoms, 6 bands, 4,774 irreducible k-points): 49 s on 32 vCPUs (AMD EPYC).", "Together these used 2.1 vCPU-hours."]}}